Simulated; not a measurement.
{"formula": "Ca4GeSi", "space_group": "R-3m", "property": "electric field gradients and quadrupole couplings", "method": {"name": "r²SCAN", "program": "dft", "known_error": "In our tests on 74 crystals, 83 quadrupole couplings of various elements lay typically 10% from the measured ones, and within 25% four times in five, though small ones can be far off."}, "notes": ["The gradients are for atoms at rest. Vzz is the tensor's principal value of largest size. A coupling is the size of eQVzz/h, for the isotope's tabulated quadrupole moment Q (Stone, IAEA, INDC(NDS)-0833, 2021). A site's number counts its element's sites in the structure's order."], "structure": {"cell": {"a": 5.068, "c": 24.827}, "sites": [["Ca", "6c", 0, 0, 0.1251], ["Ca", "6c", 0, 0, 0.3751], ["Ge", "3a", 0, 0, 0], ["Si", "3b", 0, 0, 0.5]], "relaxed_in": "r²SCAN", "starting_structure": "a guess, made by putting other elements into another crystal's structure, and relaxing or resizing it with learned potentials"}, "values": {"sites": {"Ca1": {"Vzz_1e21_V_per_m2": 0.059, "asymmetry": 0.0, "Vzz_axis": "along c (towards a neighbouring Ge)", "isotope": "43Ca", "quadrupole_coupling_size_MHz": 0.058, "highest_NQR_line_MHz": 0.012}, "Ca2": {"Vzz_1e21_V_per_m2": -0.05, "asymmetry": 0.0, "Vzz_axis": "along c (towards a neighbouring Si)", "isotope": "43Ca", "quadrupole_coupling_size_MHz": 0.049, "highest_NQR_line_MHz": 0.011}, "Ge": {"Vzz_1e21_V_per_m2": 0.033, "asymmetry": 0.0, "isotope": "73Ge", "quadrupole_coupling_size_MHz": 0.156, "highest_NQR_line_MHz": 0.026}, "Si": {"Vzz_1e21_V_per_m2": 0.0}}}, "ground_state": {"method": "r²SCAN", "program": "dft", "energy_above_hull_meV_per_atom": 0, "magnetic_order": "none"}, "notes_on_the_results": {"notes": ["At Si, Vzz is under 0.005 in size, and is counted as zero.", "The remaining notes are on the crystal's structure and ground state.", "At its size, the gap in r²SCAN is typically 20 to 40% too narrow, by our tests, and can be under half the real one."]}, "run_times": {"this_property": ["r²SCAN single point with electric field gradients (6 atoms, 242 k-points): 7 s on 4 vCPUs (AMD EPYC)."]}}